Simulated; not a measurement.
{"material": "TaRh₃ on ZnO(000-1)", "family": "contacts to zinc oxide and gallium oxide", "design": {"semiconductor": "ZnO", "face": "(000-1)", "contact": "TaRh3"}, "name": "TaRh₃ on ZnO(000-1)", "semiconductor": "ZnO", "semiconductor_face": "(000-1)", "contact": "TaRh3", "contact_structure": "relaxed from COD 1537859", "contact_space_group": "Pm-3m", "spin": "none, so any magnetic order is left out", "terminating_element": null, "segregated_element": null, "method": "Periodic cells of alternating semiconductor and contact, each with two interfaces and its own orientation of the contact, which takes the strain. The learned potential PET-MAD chose each cell's endings and arrangement. Our DFT code then relaxed all but the semiconductor's middle in r²SCAN (PAW, 480 eV). A barrier joins r²SCAN's Fermi level to the bulk's HSE06 band edges through the electrostatic potential in that middle, with spin–orbit coupling in the valence edge. It is the named face's, and the interface energy is the mean of that face's and the opposite one's. The interface energy is against the bulk semiconductor and the strained contact, whose strain energy is the learned potential's, at the chemical potentials given, which are in the middle of any range that is left free, and against the pure element for any added atoms. That with no reservoir has each cell at the potentials that favour it least, of those that the two crystals allow. A relaxation has settled once its forces are under 0.12 eV/Å and the next step promises under 0.03 eV, or once they are under 0.35 eV/Å and two steps have gained under 0.03 eV.", "check_against_measurements": {"summary": "This method failed its comparison with measurements on such contacts. Against published electron barriers of 28 contacts on ZnO and β-Ga₂O₃, it was 0.57 eV off (root mean square), and 0.28 eV too low on average. The difference between two contacts was 0.75 eV off, which is worse than the 0.25 eV of predicting none, as it makes barriers vary with the metal far more than measured ones do. Compounds and interface energies are unchecked. That comparison came before the search was made to favour stoichiometric faces, and a rerun of most of its cases was still worse than predicting none. The calculated gaps of ZnO and β-Ga₂O₃ are only 2.50 and 4.19 eV, against a measured 3.35 (as quoted in Allen's thesis, University of Canterbury, 2008) and 4.88 (as quoted by Mock et al., Physical Review B 96, 245205, 2017), so hole barriers are probably too low. So these values are this method's, and aren't known to be a real contact's.", "properties": {}}, "notes": ["with one cell, the barrier is that of the arrangement found, and another search could give a different one", "on this polar face the barrier is rough, as the potential's slope in the semiconductor's middle is followed in a straight line to the face", "every interface is clean and at 0 K; the search lets the outer 3 to 4 Å of each crystal mix, which for a reactive metal can take up most or all of the contact, as that may be only 11 Å thick", "the search is short and can miss the lowest arrangement, and the barriers have no image lowering or band bending", "the k-mesh is shifted to leave out the zone's centre, so states at a band's very edge aren't sampled; a negative barrier means that the Fermi level lies in the band, and its size is rough", "VASP supplied the band edges' small steps from the k-mesh to the true extrema, and the spin–orbit shift", "in choosing the cells, any more or less O than a stoichiometric face has was priced at whichever end of the semiconductor's range of chemical potentials favours it least", "the search could add or remove outer atoms, so the element that meets the contact needn't be the one that usually ends this face"], "caution": "Some of these results are doubtful; see the notes after them.", "electron_barrier_eV": -0.15, "hole_barrier_eV": 2.65, "hse06_band_gap_eV": 2.5, "interface_energy_J_per_m2": 1.41, "interface_energy_with_no_reservoir_J_per_m2": 1.71, "values_are": "means over the cells", "cells_without_a_result": 0, "barrier_standard_error_eV": 0.27, "barrier_standard_error_is": "from the 0.27 eV by which such a contact's cells usually scatter", "chemical_potentials_against_the_elements_eV": {"Zn": -1.64, "O": -1.64, "Ta": -1.3, "Rh": -0.43}, "cells": [{"contact_face": "(100)", "contact_strains_percent": [2.7, -1.2], "area_angstrom2": 45.4, "formula": "O45Rh35Ta13Zn45", "electron_barrier_eV": -0.15, "hole_barrier_eV": 2.65, "interface_energy_J_per_m2": 1.41, "rough_electron_barrier_at_the_opposite_face_eV": 0.18, "k_mesh": [6, 4, 1], "largest_force_eV_per_angstrom": 0.072, "relaxation_settled": true, "thickest_mixed_layer_angstrom": 0.8, "contact_atoms": 48, "contact_atoms_over_3.6_angstrom_from_the_semiconductors": 30, "structure_from_the_learned_potential": {"lattice_angstrom": [[4.858, 2.805, 0.0], [-6.478, 5.61, 0.0], [2.157, -2.047, 39.178]], "species": ["Rh", "Rh", "Ta", "Rh", "Ta", "Ta", "Rh", "Rh", "Rh", "Rh", "Rh", "Rh", "Zn", "Zn", "Zn", "Zn", "Zn", "Ta", "O", "O", "O", "O", "O", "Zn", "Zn", "Zn", "Zn", "Zn", "O", "O", "O", "O", "O", "Zn", "Zn", "Zn", "Zn", "Zn", "O", "O", "O", "O", "O", "Zn", "Zn", "Zn", "Zn", "Zn", "O", "O", "O", "O", "O", "Zn", "Zn", "Zn", "Zn", "Zn", "O", "O", "O", "O", "O", "Zn", "Zn", "Zn", "Zn", "Zn", "O", "O", "O", "O", "O", "Zn", "Zn", "Zn", "Zn", "Zn", "O", "O", "O", "O", "O", "Zn", "Zn", "Zn", "Zn", "Zn", "O", "O", "O", "O", "O", "Zn", "Zn", "Zn", "Zn", "Zn", "O", "O", "O", "O", "Rh", "O", "Rh", "Ta", "Ta", "Ta", "Rh", "Rh", "Rh", "Rh", "Rh", "Rh", "Rh", "Rh", "Rh", "Ta", "Ta", "Ta", "Rh", "Rh", "Rh", "Rh", "Rh", "Rh", "Rh", "Rh", "Rh", "Ta", "Ta", "Ta", "Rh", "Rh", "Rh", "Rh", "Rh", "Rh"], "cartesian_positions_angstrom": [[-1.803, 5.204, -15.107], [1.972, 4.272, -15.107], [-3.167, 7.539, -15.076], [-5.588, 6.138, -15.041], [-0.466, 2.86, -15.061], [-4.246, 3.8, -15.061], [-2.328, 3.335, -13.262], [0.095, 4.75, -13.262], [-3.632, 5.693, -13.211], [1.486, 2.441, -13.207], [-1.321, 7.018, -13.19], [-1.071, 0.977, -13.189], [-5.625, 6.114, -11.658], [-4.358, 3.902, -11.485], [-0.429, 2.709, -11.482], [1.779, 4.51, -11.162], [-1.694, 4.915, -11.163], [-3.259, 7.482, -10.942], [0.007, 4.042, -10.186], [-2.985, 3.613, -10.187], [3.178, 3.52, -10.033], [-1.855, 6.618, -10.034], [1.792, 1.056, -10.01], [-3.22, 3.737, -8.24], [0.002, 3.768, -8.24], [-1.617, 6.531, -8.033], [3.223, 3.759, -8.03], [-4.869, 6.546, -8.022], [0.028, 5.631, -7.539], [-1.593, 2.829, -7.539], [-3.244, 5.583, -7.503], [1.587, 2.825, -7.502], [4.847, 2.805, -7.487], [-3.237, 5.593, -5.515], [-1.614, 2.825, -5.553], [0.017, 5.61, -5.553], [-0.004, 0.001, -5.488], [1.602, 2.821, -5.514], [1.625, 0.942, -4.913], [-3.235, 3.733, -4.905], [-1.613, 6.539, -4.917], [3.234, 3.756, -4.917], [-0.008, 3.754, -4.905], [1.619, 0.935, -2.929], [-3.239, 3.74, -2.929], [-1.619, 6.545, -2.929], [3.239, 3.74, -2.929], [0.0, 3.74, -2.929], [-3.239, 5.61, -2.296], [-1.619, 2.805, -2.296], [0.0, 5.61, -2.296], [0.0, 0.0, -2.296], [1.619, 2.805, -2.296], [-3.239, 5.61, -0.316], [-1.619, 2.805, -0.316], [0.0, 5.61, -0.316], [0.0, 0.0, -0.316], [1.619, 2.805, -0.316], [1.619, 0.935, 0.316], [-3.239, 3.74, 0.316], [-1.619, 6.545, 0.316], [3.239, 3.74, 0.316], [0.0, 3.74, 0.316], [1.619, 0.935, 2.296], [-3.239, 3.74, 2.296], [-1.619, 6.545, 2.296], [3.239, 3.74, 2.296], [0.0, 3.74, 2.296], [-3.239, 5.61, 2.929], [-1.619, 2.805, 2.929], [0.0, 5.61, 2.929], [0.0, 0.0, 2.929], [1.619, 2.805, 2.929], [-3.242, 5.601, 4.902], [-1.634, 2.797, 4.897], [0.006, 5.618, 4.889], [-0.006, -0.002, 4.899], [1.632, 2.791, 4.888], [1.614, 0.93, 5.556], [-3.241, 3.738, 5.57], [-1.618, 6.539, 5.543], [3.235, 3.736, 5.562], [0.005, 3.735, 5.501], [0.019, 3.73, 7.435], [-1.6, 6.516, 7.498], [1.595, 0.932, 7.516], [3.223, 3.744, 7.528], [-3.241, 3.73, 7.542], [-1.585, 2.82, 8.128], [-3.246, 5.631, 8.142], [-0.0, 5.571, 8.174], [-1.64, 8.384, 8.159], [1.612, 2.794, 8.186], [-1.361, 3.035, 10.071], [-3.274, 5.564, 10.075], [4.701, 2.732, 10.085], [0.146, 5.277, 10.116], [1.351, 2.948, 10.118], [-3.218, 3.679, 10.481], [3.179, 3.884, 10.608], [1.493, 0.878, 10.69], [-1.588, 6.492, 10.811], [-0.031, 3.603, 12.218], [2.887, 2.325, 12.514], [-3.445, 4.147, 12.575], [2.888, 4.342, 12.545], [-1.214, 5.738, 12.6], [-4.732, 6.379, 12.646], [-0.14, 1.353, 14.322], [0.887, 5.013, 14.415], [-1.56, 3.616, 14.469], [-0.483, 7.358, 14.475], [2.246, 2.698, 14.528], [-2.906, 5.93, 14.578], [0.365, 3.148, 16.366], [-2.317, 7.852, 16.381], [-3.448, 4.057, 16.402], [2.768, 4.57, 16.384], [-4.807, 6.434, 16.464], [-0.982, 5.468, 16.415], [-0.194, 1.292, 18.318], [-2.892, 5.96, 18.297], [0.894, 5.019, 18.314], [-1.539, 3.621, 18.308], [2.238, 2.688, 18.313], [-0.468, 7.356, 18.316], [0.342, 3.159, 20.24], [-2.352, 7.827, 20.237], [-3.431, 4.092, 20.234], [2.771, 4.562, 20.265], [-4.78, 6.429, 20.251], [-1.007, 5.489, 20.262], [-0.193, 1.283, 22.149], [-2.894, 5.955, 22.156], [0.89, 5.03, 22.156], [-1.547, 3.622, 22.158], [2.235, 2.685, 22.149], [-0.456, 7.362, 22.156]]}, "structure_relaxed_in_r2scan": {"lattice_angstrom": [[4.858, 2.805, 0.0], [-6.478, 5.61, 0.0], [2.152, -2.044, 39.148]], "species": ["Rh", "Rh", "Ta", "Rh", "Ta", "Ta", "Rh", "Rh", "Rh", "Rh", "Rh", "Rh", "Zn", "Zn", "Zn", "Zn", "Zn", "Ta", "O", "O", "O", "O", "O", "Zn", "Zn", "Zn", "Zn", "Zn", "O", "O", "O", "O", "O", "Zn", "Zn", "Zn", "Zn", "Zn", "O", "O", "O", "O", "O", "Zn", "Zn", "Zn", "Zn", "Zn", "O", "O", "O", "O", "O", "Zn", "Zn", "Zn", "Zn", "Zn", "O", "O", "O", "O", "O", "Zn", "Zn", "Zn", "Zn", "Zn", "O", "O", "O", "O", "O", "Zn", "Zn", "Zn", "Zn", "Zn", "O", "O", "O", "O", "O", "Zn", "Zn", "Zn", "Zn", "Zn", "O", "O", "O", "O", "O", "Zn", "Zn", "Zn", "Zn", "Zn", "O", "O", "O", "O", "Rh", "O", "Rh", "Ta", "Ta", "Ta", "Rh", "Rh", "Rh", "Rh", "Rh", "Rh", "Rh", "Rh", "Rh", "Ta", "Ta", "Ta", "Rh", "Rh", "Rh", "Rh", "Rh", "Rh", "Rh", "Rh", "Rh", "Ta", "Ta", "Ta", "Rh", "Rh", "Rh", "Rh", "Rh", "Rh"], "cartesian_positions_angstrom": [[-1.797, 5.196, -15.124], [1.981, 4.282, -15.125], [-3.159, 7.539, -15.076], [-5.589, 6.136, -15.031], [-0.466, 2.856, -15.058], [-4.242, 3.798, -15.058], [-2.32, 3.344, -13.264], [0.107, 4.75, -13.265], [-3.612, 5.693, -13.216], [1.491, 2.465, -13.213], [-1.323, 7.002, -13.189], [-1.081, 0.975, -13.192], [-5.61, 6.121, -11.72], [-4.343, 3.932, -11.521], [-0.4, 2.699, -11.517], [1.784, 4.523, -11.161], [-1.673, 4.912, -11.164], [-3.26, 7.478, -10.92], [-0.002, 4.021, -10.193], [-3.0, 3.608, -10.196], [3.152, 3.518, -10.021], [-1.865, 6.593, -10.021], [1.789, 1.048, -10.006], [-3.226, 3.734, -8.266], [-0.003, 3.76, -8.264], [-1.621, 6.526, -8.049], [3.218, 3.755, -8.048], [-4.871, 6.542, -8.046], [0.024, 5.625, -7.536], [-1.599, 2.826, -7.536], [-3.25, 5.572, -7.493], [1.578, 2.822, -7.491], [4.845, 2.802, -7.481], [-3.239, 5.59, -5.523], [-1.615, 2.824, -5.563], [0.016, 5.608, -5.563], [-0.005, -0.0, -5.498], [1.6, 2.819, -5.521], [1.623, 0.94, -4.903], [-3.236, 3.729, -4.898], [-1.614, 6.536, -4.909], [3.232, 3.754, -4.908], [-0.011, 3.752, -4.897], [1.619, 0.935, -2.929], [-3.239, 3.74, -2.929], [-1.619, 6.545, -2.929], [3.239, 3.74, -2.929], [0.0, 3.74, -2.929], [-3.239, 5.61, -2.296], [-1.619, 2.805, -2.296], [0.0, 5.61, -2.296], [0.0, 0.0, -2.296], [1.619, 2.805, -2.296], [-3.239, 5.61, -0.316], [-1.619, 2.805, -0.316], [0.0, 5.61, -0.316], [0.0, 0.0, -0.316], [1.619, 2.805, -0.316], [1.619, 0.935, 0.316], [-3.239, 3.74, 0.316], [-1.619, 6.545, 0.316], [3.239, 3.74, 0.316], [0.0, 3.74, 0.316], [1.619, 0.935, 2.296], [-3.239, 3.74, 2.296], [-1.619, 6.545, 2.296], [3.239, 3.74, 2.296], [0.0, 3.74, 2.296], [-3.239, 5.61, 2.929], [-1.619, 2.805, 2.929], [0.0, 5.61, 2.929], [0.0, 0.0, 2.929], [1.619, 2.805, 2.929], [-3.244, 5.599, 4.917], [-1.637, 2.798, 4.912], [0.007, 5.62, 4.902], [-0.008, -0.002, 4.909], [1.632, 2.788, 4.898], [1.611, 0.928, 5.556], [-3.243, 3.737, 5.576], [-1.619, 6.54, 5.537], [3.234, 3.733, 5.558], [0.006, 3.734, 5.486], [0.02, 3.73, 7.435], [-1.603, 6.518, 7.511], [1.591, 0.931, 7.535], [3.222, 3.739, 7.544], [-3.245, 3.727, 7.58], [-1.576, 2.814, 8.107], [-3.249, 5.636, 8.139], [-0.014, 5.561, 8.165], [-1.642, 8.382, 8.173], [1.606, 2.796, 8.185], [-1.358, 3.026, 10.076], [-3.256, 5.561, 10.094], [4.698, 2.737, 10.12], [0.133, 5.266, 10.139], [1.36, 2.947, 10.139], [-3.216, 3.663, 10.394], [3.16, 3.884, 10.598], [1.507, 0.88, 10.676], [-1.579, 6.488, 10.805], [-0.028, 3.563, 12.207], [2.914, 2.323, 12.505], [-3.418, 4.144, 12.531], [2.848, 4.347, 12.561], [-1.187, 5.732, 12.616], [-4.721, 6.401, 12.633], [-0.158, 1.344, 14.308], [0.876, 5.009, 14.413], [-1.561, 3.624, 14.467], [-0.493, 7.374, 14.447], [2.238, 2.71, 14.52], [-2.898, 5.963, 14.562], [0.37, 3.149, 16.351], [-2.316, 7.855, 16.374], [-3.451, 4.059, 16.387], [2.771, 4.584, 16.362], [-4.807, 6.423, 16.444], [-0.982, 5.474, 16.386], [-0.193, 1.29, 18.307], [-2.89, 5.964, 18.288], [0.889, 5.018, 18.3], [-1.534, 3.627, 18.294], [2.239, 2.69, 18.297], [-0.467, 7.359, 18.302], [0.34, 3.164, 20.22], [-2.356, 7.829, 20.219], [-3.428, 4.097, 20.216], [2.771, 4.567, 20.241], [-4.775, 6.43, 20.228], [-1.002, 5.494, 20.241], [-0.191, 1.289, 22.118], [-2.896, 5.959, 22.142], [0.894, 5.034, 22.139], [-1.546, 3.624, 22.143], [2.234, 2.691, 22.124], [-0.458, 7.37, 22.137]]}}], "notes_on_the_results": {"notes": ["at electron barriers under 0.37 eV the Fermi level is inside r²SCAN's own conduction band, whose electrons may hold the barrier up", "the search could add or remove atoms at the chemical potentials given, as if from a reservoir, and the interface energy includes what that gained; had the two crystals been their only source, with pure elements left over, the same cells would give 1.71 J/m², or less if those elements reacted in turn"]}, "run_times": ["structure search with the learned potential PET-MAD, 2 runs (74 to 138 atoms): 483 to 540 s each on 16 vCPUs (AMD EPYC, Intel Xeon).", "r²SCAN relaxation in our DFT code (138 atoms): 187 s on 16 vCPUs (Intel Xeon).", "r²SCAN single point in our DFT code (138 atoms): 1,358 s on 16 vCPUs (Intel Xeon)."]}